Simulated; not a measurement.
{"formula": "Ag4SiO4", "space_group": "P4_2/n", "property": "surface energy and band edges", "of": {"face": "(1 1 1)", "termination": "O, with Ag at 0.47 Å beneath it as cut"}, "method": {"name": "r²SCAN on a slab, with HSE06 for the band edges that are marked so", "program": "dft", "known_error": "In our tests on ten faces, ionisation energies were on average 0.4 eV off in HSE06 and 0.8 in r²SCAN, and up to 1.1 and 1.7 too low (MgO), and seven faces' affinities 0.3 and 0.4 eV off on average, and up to 0.9 and 1.2; the surface energy is untested."}, "notes": ["The cut isn't flat, but goes round some atoms.", "The slab is bare and stoichiometric. A learned potential (PET-OMat) chose its cut and starting positions, from which r²SCAN relaxed it, with its middle held. A reconstruction may have been missed.", "The remaining notes are on the crystal's structure and ground state.", "r²SCAN puts Cu's and Ag's filled d levels too high, so such a compound's gap is typically 0.8 to 1.5 eV too narrow, and can close."], "structure": {"origin_choice": 2, "cell": {"a": 7.415, "c": 4.758}, "sites": [["Ag", "8g", 0.0733, 0.6389, 0.208], ["Si", "2a", 0.25, 0.25, 0.25], ["O", "8g", 0.0794, 0.1871, 0.0549]], "relaxed_in": "r²SCAN", "starting_structure": "a measured one from the Crystallography Open Database", "slab": {"atoms": 90, "thickness_A": 17.6, "surface_cell": {"a": 8.81, "b": 8.81, "gamma": 73.0}}}, "values": {"surface_energy_J_per_m2": 0.59, "ionisation_energy_eV": 5.81, "electron_affinity_eV": 4.84, "ionisation_energy_hse06_eV": 6.47, "electron_affinity_hse06_eV": 4.62, "gap_at_face_eV": 0.97, "tensile_surface_stress_averaged_over_directions_N_per_m": 0.8, "outer_atoms_move_out_from_slab_middle_A": {"O": -0.24}}, "ground_state": {"method": "r²SCAN", "program": "dft", "energy_above_hull_meV_per_atom": 0, "magnetic_order": "none"}, "notes_on_the_results": {"notes": ["The cut breaks 13.5 Ag–O (2.12 to 2.58 Å) bonds per nm², besides 2.7 Ag–Ag (3.10 Å) contacts, for the two new faces together."]}, "run_times": {"this_property": ["The learned potential PET-OMat, first guess at the structure, which DFT may not use (18 atoms): 10 s on 4 vCPUs (Intel Xeon).", "The learned potential PET-OMat, screening and relaxations of candidate slabs, 3 runs (at most 128 atoms): from 1.7 min (1 face) to 20 min (14 faces) on 16 vCPUs, summing to 26 min.", "r²SCAN relaxation in a fixed cell, 6 runs (cell with vacuum): from 24 s (36 atoms, 15 k-points, 6 steps) to 1.8 min (90 atoms, 9 k-points, 8 steps) on 16 vCPUs (AMD EPYC), summing to 4.7 min.", "r²SCAN single point, 8 runs (cell with vacuum): from 14 s (36 atoms, 12 k-points) to 1.7 min (90 atoms, 16 k-points) on 16 vCPUs (AMD EPYC), summing to 4.5 min.", "r²SCAN single point, 4 runs: from 23 s (18 atoms, 120 k-points) to 47 s (18 atoms, 160 k-points) on 4 vCPUs (AMD EPYC), summing to 2.1 min.", "r²SCAN single point with band energies, 3 runs (cell with vacuum): from 48 s (54 atoms, 18 k-points, bands at 18 k-points) to 2.1 min (90 atoms, 16 k-points, bands at 20 k-points) on 16 vCPUs (AMD EPYC), summing to 3.9 min.", "r²SCAN single point with band energies, 2 runs (18 atoms, bands at 1 k-point): 10 s (54 k-points) and 13 s (64 k-points) on 4 vCPUs (AMD EPYC).", "HSE06 single point with band energies (18 atoms, 54 k-points, bands at 2 k-points): 25 s on 16 vCPUs (AMD EPYC).", "HSE06 single point, 3 runs (cell with vacuum): from 68 s (36 atoms, 8 k-points) to 87 s (54 atoms, 4 k-points) on 16 vCPUs (AMD EPYC), summing to 4.0 min.", "Together these used 12 vCPU-hours.", "These runs were for 3 cuts of its faces together."]}}